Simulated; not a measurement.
{"formula": "BaZrO3", "space_group": "R-3c", "property": "point defect", "of": {"defect": "O vacancy"}, "method": {"name": "DD-RSH-CAM supercell at one k-point, with the atoms held where r²SCAN left them after a search in PBEsol, and corrected for its size", "program": "VASP 6.6.1, with our DFT code for the band gap and the permittivities, and pydefect 0.10.1 for the correction", "known_error": "Seven anion vacancies' levels were 0.2 eV from measured ones on average."}, "notes": ["Charges from +2 to 0 were calculated, in a supercell of 60 atoms whose images lie 10.3 Å apart. There, at one mean-value k-point, away from Γ, VASP relaxed six defect structures with PBEsol, and then, with r²SCAN, the best at each charge that the defect held. A relaxation stops, often at its first step in the second functional, once it is predicted to gain under 4 meV more in the first or 8 meV in the second, and that gain is counted. One that runs out of steps may have up to 50 meV left. The size correction (after Kumagai and Oba) uses a static permittivity of 53 to 54 by axis.", "VASP then ran DD-RSH-CAM on three of the defect's structures and on the perfect cell, with the atoms held. Those are the states that were stable in r²SCAN or might become so, and the hybrid hasn't tested any other charge. The valence-band top is the perfect cell's highest level, moved by r²SCAN's step from its k-point to the true top, and the gap of 5.8 eV is DD-RSH-CAM's by our DFT code. DD-RSH-CAM's share of exact exchange falls from 100% at short range to 22% at long range, which is the inverse of the crystal's electronic permittivity, and is half way between at 0.3 Å. Where a band edge is made of d levels whose shell isn't full, DD-RSH-CAM's gap can be far too wide: by 1 to 3 eV in the monoxides from MnO to NiO (Liu et al., 2020, J. Phys.: Condens. Matter 32, 015502). In our tests it is 0.7 eV too wide in TiO₂, whose shell is empty, and in LiCoO₂, whose cobalt has no moment, it is 6.5 eV where HSE06 gives 4.2.", "The remaining notes are on the crystal's structure and ground state.", "The gap in r²SCAN is typically 20 to 30% too narrow, by our tests."], "caution": "Some of these results are doubtful; see the notes after them.", "values": {"host_band_gap_eV": 5.83, "stable_charges": [2, 1, 0], "further_charges_may_be_stable": true, "transition_levels": [{"charges": "+2/+1", "above_valence_band_eV": 3.95, "below_conduction_band_eV": 1.88}, {"charges": "+1/0", "above_valence_band_eV": 4.97, "below_conduction_band_eV": 0.86}]}, "structure": {"cell": {"a": 5.947, "c": 14.564}, "sites": [["Ba", "6a", 0, 0, 0.25], ["Zr", "6b", 0, 0, 0], ["O", "18e", 0.4921, 0, 0.25]], "relaxed_in": "r²SCAN", "starting_structure": "a calculated one from the Open Quantum Materials Database"}, "ground_state": {"method": "r²SCAN", "program": "our DFT code", "energy_above_hull_meV_per_atom": 0, "magnetic_order": "none"}, "notes_on_the_results": {"notes": ["As the Fermi level rises through the gap, the defect's charge goes from +2 to +1, then 0. (+2/+1) lies 3.95 eV above the valence-band top and 1.88 eV below the conduction-band bottom. (+1/0) lies 4.97 eV above the valence-band top and 0.86 eV below the conduction-band bottom. No negative state was found to be stable in the gap.", "Counting from the valence-band top, the study from r²SCAN's energies, in HSE06's gap of 4.7 eV, has (+2/+1) at 3.30 eV; (+1/0) at 4.26 eV. That puts (+2/+1) 1.41 eV and (+1/0) 0.44 eV below HSE06's conduction-band bottom.", "At a charge of +2, its 2 nearest Zr (at first 2.10 Å away) move about 0.15 Å outwards. At a charge of +1, with one unpaired electron and 42% of the atoms' spin on two Zr, its 2 nearest Zr (at first 2.10 Å away) move about 0.1 Å outwards. At a charge of 0, its 2 nearest Zr (at first 2.10 Å away) move by under 0.05 Å on average.", "No run was made at a negative charge, since the search stops where PBEsol shows no level of the defect's own for more electrons, so such a state isn't ruled out.", "The remaining notes are on the crystal's structure and ground state.", "The crystal's structure is within 0.1 Å of space group Pm-3m."]}, "run_times": {"this_property": ["Our DFT code, r²SCAN DFPT permittivity and Born charges with their ground state (10 atoms, 4×4×4 k-mesh, further k-points of its own for the field's response): 17 s on 4 vCPUs (AMD EPYC).", "Our DFT code, RPA@r²SCAN dielectric matrix at one q-point with its ground state (10 atoms, 4 k-points, 1,335 empty bands, 150 eV screening cutoff): 12 s on 16 vCPUs (AMD EPYC).", "Our DFT code, DD-RSH-CAM single point (10 atoms, 50 k-points): 19 s on 16 vCPUs (AMD EPYC).", "Our DFT code, r²SCAN single point, 2 runs (10 atoms): 6 s (4×4×4 k-mesh) and 10 s (7×7×7 k-mesh) on 4 vCPUs (AMD EPYC).", "Our DFT code, HSE06 single point (10 atoms, 50 k-points): 11 s on 16 vCPUs (AMD EPYC).", "Our DFT code, r²SCAN single point with band energies (10 atoms, 5×5×5 k-mesh, bands at 4 k-points): 7 s on 4 vCPUs (AMD EPYC).", "Our DFT code, r²SCAN DFPT Γ-point phonons, permittivity and Born charges with their ground state (10 atoms, 4×4×4 k-mesh, further k-points of its own for the field's response): 14 s on 16 vCPUs (AMD EPYC).", "pydefect, finite-size charge corrections, 7 runs: 2 to 3 s each on 4 vCPUs, summing to 15 s.", "Its runs, timed or not, include those on the perfect crystal, and the semilocal search for the defect's structures."]}}